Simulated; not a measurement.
{"formula": "CaYCuTeSe2", "space_group": "Cmcm", "property": "point defect", "of": {"defect": "Cu vacancy"}, "method": {"name": "HSE06 supercell at one k-point, with the atoms held where r²SCAN+rVV10 left them after a search in PBEsol, and corrected for its size", "program": "VASP 6.6.1, with our DFT code for the band gap and the permittivities, and pydefect 0.10.1 for the correction"}, "notes": ["Charges from +1 to −1 were calculated, in a supercell of 60 atoms whose images lie 11.1 Å apart. There, at one mean-value k-point, away from Γ, VASP relaxed six defect structures with PBEsol, and then, with r²SCAN+rVV10, the best at each charge that the defect held. A relaxation stops, often at its first step in the second functional, once it is predicted to gain under 4 meV more in the first or 8 meV in the second, and that gain is counted. One that runs out of steps may have up to 50 meV left. The size correction (after Kumagai and Oba) uses a static permittivity of 13.1 to 17.3 by axis.", "A shallow level's depth isn't the hybrid's own, since the model takes its mass and permittivity from the study in r²SCAN.", "The remaining notes are on the crystal's structure and ground state.", "r²SCAN+rVV10 puts Cu's and Ag's filled d levels too high, so such a compound's gap is typically 0.6 to 1.1 eV too narrow, and can close."], "caution": "Some of these results are doubtful; see the notes after them.", "values": {"host_band_gap_eV": 1.47, "stable_charges": [0, -1], "transition_levels": [{"charges": "0/-1", "above_valence_band_eV": 0.03, "below_conduction_band_eV": 1.44, "kind": "shallow acceptor"}]}, "structure": {"cell": {"a": 4.034, "b": 13.549, "c": 11.07}, "sites": [["Ca", "4c", 0, 0.2187, 0.25], ["Y", "4a", 0, 0, 0], ["Cu", "4c", 0, 0.5242, 0.25], ["Te", "4c", 0, 0.9013, 0.25], ["Se", "8f", 0, 0.3648, 0.5766]], "relaxed_in": "r²SCAN+rVV10", "starting_structure": "a calculated one from the Open Quantum Materials Database"}, "ground_state": {"method": "r²SCAN+rVV10", "program": "our DFT code", "energy_above_hull_meV_per_atom": 41, "magnetic_order": "none"}, "notes_on_the_results": {"notes": ["VASP then ran HSE06 on two of the defect's structures and on the perfect cell, with the atoms held. Those are the states that were stable in r²SCAN or might become so, and the hybrid hasn't tested any other charge. The valence-band top is the perfect cell's highest level, moved by r²SCAN's step from its k-point to the true top, and the gap of 1.5 eV is HSE06's by our DFT code. These values leave out spin–orbit coupling, which narrows the ground state's gap by 0.07 eV.", "As the Fermi level rises through the gap, the defect's charge goes from 0 to −1. (0/−1) is shallow: no deeper state of its hole was found, and a hydrogen-like model with a calculated band mass of 0.56 free-electron masses binds it by roughly 0.032 eV. No positive state was found to be stable in the gap.", "Counting from the valence-band top, the study from r²SCAN+rVV10's energies, in the same gap, has (0/−1) shallow, about 0.032 eV from the valence-band top by a hydrogen-like model.", "At a charge of −1, its 2 nearest Se (at first 2.44 Å away) move about 0.05 Å outwards, and its 2 nearest Te (at first 2.62 Å away) move by under 0.05 Å on average.", "In HSE06 some of the charge is in a band at a charge of 0, so that state is left out.", "These further numbers aren't settled. A state at a charge of 0 isn't counted, since some of the charge is in a band. If it is counted, then by HSE06's own states, at 0 and −1, (0/−1) lies 0.11 eV inside the valence band. The energy of so spread a hole depends on the cell. At its one k-point, the perfect crystal's highest filled level lies 0.35 eV below the valence-band top, and the hole gains up to 0.09 eV by exchange with itself."], "on_the_method": {"known_error": "This sort of defect wasn't checked systematically, but donors' levels deeper than 0.1 eV were 0.3 eV from measured ones on average, and anion vacancies' 0.5 eV."}}, "run_times": {"this_property": ["Our DFT code, r²SCAN single point, 2 runs (12 atoms): 12 s (40 k-points) and 36 s (144 k-points) on 4 vCPUs (AMD EPYC).", "Our DFT code, r²SCAN single point with band energies, 2 runs (12 atoms, 40 k-points): 16 s (bands at 4 k-points) and 27 s (bands at 52 k-points) on 4 vCPUs (AMD EPYC).", "Our DFT code, HSE06 single point with band energies (12 atoms, 81 k-points, bands at 1 k-point): 2.6 min on 16 vCPUs (AMD EPYC).", "Our DFT code, r²SCAN single point with band energies (12 atoms, 96 k-points, bands at 4 k-points): 21 s on 4 vCPUs (Intel Xeon).", "Our DFT code, r²SCAN DFPT Γ-point phonons, permittivity and Born charges with their ground state (12 atoms, 96 k-points, further k-points of its own for the field's response): 2.7 min on 16 vCPUs (Intel Xeon).", "pydefect, finite-size charge corrections, 6 runs: 2 to 3 s each on 4 vCPUs, summing to 13 s.", "Its runs, timed or not, include those on the perfect crystal, and the semilocal search for the defect's structures."]}}